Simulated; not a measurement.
{"formula": "NdPd3S4", "space_group": "Pm-3n", "property": "electric field gradients and quadrupole couplings", "method": {"name": "r²SCAN", "program": "our DFT code", "known_error": "In our tests on 74 crystals, 83 quadrupole couplings of various elements lay typically 10% from the measured ones, and within 25% four times in five, though small ones can be far off."}, "notes": ["The gradients are for atoms at rest. Vzz is the tensor's principal value of largest size. A coupling is the size of eQVzz/h, for the isotope's tabulated quadrupole moment Q (Stone, IAEA, INDC(NDS)-0833, 2021).", "In our tests on five metals of lanthanides with 4f in the core, each relaxed in both codes, our DFT code's and VASP's gradients at atoms other than the lanthanide and Pt differed by up to a quarter, and small ones and their asymmetries by more.", "Any hyperfine field from the 4f moments of Nd is left out.", "The remaining notes are on the crystal's structure and ground state.", "Nd is calculated as trivalent, with its 4f electrons held in the core, so their moment and levels are left out. Its PAW file is pslibrary's, regenerated with an added f projector that was set by agreement with VASP."], "values": {"sites": {"Nd": {"Vzz_1e21_V_per_m2": 0.0}, "Pd": {"Vzz_1e21_V_per_m2": null}, "S": {"Vzz_1e21_V_per_m2": -12.0, "asymmetry": 0.0, "Vzz_axis": "along ⟨111⟩", "isotope": "33S", "quadrupole_coupling_size_MHz": 20.1, "highest_NQR_line_MHz": 10.0}}}, "structure": {"cell": {"a": 6.735}, "sites": [["Nd", "2a", 0, 0, 0], ["Pd", "6c", 0.25, 0, 0.5], ["S", "8e", 0.25, 0.25, 0.25]], "relaxed_in": "r²SCAN", "starting_structure": "a calculated one from the Materials Project"}, "ground_state": {"method": "r²SCAN", "program": "our DFT code", "energy_above_hull_meV_per_atom": 0, "magnetic_order_without_4f_moments": "none"}, "notes_on_the_results": {"notes": ["In 10²¹ V/m², Vzz comes out as −1.24 (asymmetry 0.00) at Pd. That isn't given as a value, since it's what is left of large parts that cancel, on which our codes have disagreed.", "Among the atoms of S, Vzz lies along 4 different directions.", "By Löwdin's projections, S's p orbital along the axis of Vzz holds 1.67 electrons, and the two across it 1.46 each on average. These counts move charge from anions to cations, so they compare only between sites with like neighbours, and to about 0.03 electron. In our tests such counts followed large changes of a gradient, but not always those of about 10%."]}, "run_times": {"this_property": ["Our DFT code, r²SCAN single point with electric field gradients (16 atoms, 686 k-points): 10 s on 16 vCPUs (AMD EPYC).", "Our DFT code, r²SCAN single point with electric field gradients (16 atoms, 500 k-points): 22 s on 4 vCPUs (AMD EPYC).", "Our DFT code, r²SCAN single point (16 atoms, 500 k-points): 33 s on 4 vCPUs (AMD EPYC).", "Together these used 6.3 vCPU-minutes."]}}